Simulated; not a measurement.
{"fragment": "Mo(PF3)2", "formula": "MoP2F6", "face": "Mo(110)", "about": "Part of a network of reactions for the thermal atomic layer deposition of Mo on itself. The slab was cut from the crystal at rev-vdW-DF2's lattice (a = 3.149 Å), and is 6.7 Å thick, with its lowest 50% of atoms held. In rev-vdW-DF2's tests of this slab with Cl, CO and an adatom, a finer k-mesh than the energies' moved an energy of adsorption by up to 0.03 eV (1.5%), a wider cell (where the site was the same) by 0.02 eV (0.8%), and more held layers by 0.02 eV (0.9%), where the percentages are of those energies' mean size. ", "method": "Plane-wave PAW DFT. rev-vdW-DF2 made the structures and vibrations, from starts that learned potentials proposed, and r²SCAN+rVV10, optB88-vdW and RPBE are single points on those structures. optB88-vdW is close kin to rev-vdW-DF2, so their agreement shows little, and RPBE has no dispersion, so it binds large fragments too weakly. A star marks what is adsorbed. Each fragment is alone in its cell on a clean face, where a film that grows is crowded and rough. Energies are electronic, with no zero-point energy unless they say so. The slab is Mo64, with its lowest 32 atoms held, in a cell of 1.12 nm² by 22.5 Å, with a dipole correction. Its k-mesh is 2×2 shifted for structures and 3×3 for energies, which are extrapolated from a Gaussian smearing of 0.2 eV. Each energy had a search for lower electronic states. rev-vdW-DF2's also tested for a magnet, and the other methods have spin only where it found one. Free molecules and solids were relaxed in rev-vdW-DF2 too, in cells and meshes of their own, and each method has one cutoff for them and the slab. Atoms count as bonded within 1.22 times the sum of their covalent radii plus 0.1 Å, and hollows of different stacking aren't told apart. Wavenumbers are with the slab held still, so by the reduced mass the stretch of a bond to one of its atoms is too low, by up to about half where that atom is much the lighter.", "search": "The learned potential PET-MAD relaxed 112 starts, which were made by docking it at random sites. It then tried 96 changes to the lowest. Another learned potential relaxed 144 more starts. DFT relaxed 5 of the proposed structures.", "known_errors": ["Against 9 binding energies of H, O and small molecules on Ru, Rh and Ir, derived from measurements, the mean absolute error was 0.33 eV (29% of the mean size) in rev-vdW-DF2, 0.49 (43%) in r²SCAN+rVV10, 0.33 (29%) in optB88-vdW and 0.29 (25%) in RPBE. In rev-vdW-DF2, all of them were too strong. RPBE's error is mostly that of NH₃ and two alkanes, which it binds too weakly or not at all. In rev-vdW-DF2, 7 differences between them of over 0.2 eV (0.61 on average) were 25% off, and 100% had the right sign. So rev-vdW-DF2 missed our pass mark (0.2 eV and 25%, with differences under 50% off and 85% right in sign). Trends between faces are barely tested. No measured case had a halogen, a precursor or a large ligand, or was on Mo or a compound.", "In all 26 whole reactions that were checked against tabulated enthalpies (of metal halides, carbonyls and RuO₄), all four methods put the way from the gaseous precursor to the film too far uphill, by a mean 1.6 to 1.9 eV a molecule (47% to 57% of the mean size). Their spread doesn't show this error, and how it's shared among the steps is unknown.", "A random 75 early fragments were searched again, about three times as hard and from another seed. In rev-vdW-DF2 that found a state over 0.1 eV lower (3% of a mean formation energy) in 6 of them, by at most 0.8 eV. The larger ones among them had had about 50 to 65 starts on PET-MAD, where later ones have 112."], "first_starts_that_became_something_else_on_PET-MAD": {"Mo(PF2)(PF3)* + F*": 29, "Mo(PF2)2* + 2 F*": 11, "Mo(PF)(PF3)* + 2 F*": 7, "Mo(PF2)(PF)F* + 2 F*": 7, "others": 26}, "formation_energy_eV": {"reaction": "Mo(solid) + 6 HF(g) + 2 PH3(g) → Mo(PF3)2* + 6 H2(g)", "rev-vdW-DF2": -5.41, "r²SCAN+rVV10": -6.16, "optB88-vdW": -5.74, "RPBE": -3.47, "range": "2.69 eV, 52% of their mean size (0.75 eV without RPBE)", "signs": "agree"}, "in_rev-vdW-DF2": {"bonded": "Mo to 4 Mo; P to 1 Mo (×2)", "bonds_to_the_slab_Å": {"Mo1–Mo(s)": [2.43, 2.43, 2.83, 2.83], "P3–Mo(s)": [2.29], "P7–Mo(s)": [2.29]}, "own_bonds_Å": {"Mo1–P3": 2.94, "F2–P3": 1.59, "P3–F4": 1.59, "Mo1–F5": 2.32, "P3–F5": 1.71, "Mo1–P7": 2.94, "F6–P7": 1.59, "Mo1–F8": 2.32, "P7–F8": 1.71, "P7–F9": 1.59}, "bader_charge_e": -0.67, "bader_charges_e": {"Mo1": 0.4, "F2": -0.81, "P3": 1.86, "F4": -0.81, "F5": -0.78, "F6": -0.81, "P7": 1.86, "F8": -0.78, "F9": -0.81}, "work_function_eV": {"clean": 4.84, "with_it": 5.05}, "d_band_centre_of_the_bonded_atoms_when_clean_eV": -0.21, "largest_move_of_a_slab_atom_Å": 0.17, "wavenumbers_cm-1": "27 35 41 44 57 75 145 151 170 171 187 197 207 217 256 323 324 346 346 467 472 528 554 765 766 771 784", "poses_and_their_eV_above_it_on_the_structures_mesh": [["Mo to 4 Mo; P to 1 Mo (×2)", 0.0], ["Mo to 4 Mo; P to 1 Mo (×2)", 0.29], ["Mo to 4 Mo; P to 1 Mo (×2)", 0.69]], "structure_Å": "Mo1 0.00 0.00 1.88; F2 2.32 -3.09 3.11; P3 2.37 -1.68 2.37; F4 3.66 -1.15 3.12; F5 1.33 -0.97 3.52; F6 -2.29 3.09 3.11; P7 -2.36 1.69 2.37; F8 -1.34 0.96 3.52; F9 -3.67 1.17 3.12; Mo(s) -0.92 -1.30 0.05; Mo(s) -1.84 1.30 0.17; Mo(s) 1.84 -1.30 0.17; Mo(s) 0.92 1.30 0.05"}, "doubts": ["Some of these results are doubtful; see the notes after them."], "notes_on_the_results": {"doubts": ["In DFT 1 of its 5 starts didn't stay whole, and the lowest of those became Mo(PF3)* + PF3*, so this minimum may be a high and short-lived one, whose energy is no guide to how strongly the face binds it."]}, "run_times": ["a search for a fragment's poses with the learned potential PET-MAD (73 atoms): 949 s on 16 vCPUs (AMD EPYC).", "relaxations with a learned potential, and not DFT (73 atoms): 32 s on one shared H100.", "rev-vdW-DF2 relaxation of a slab, 6 runs (64 to 73 atoms): 29 to 523 s each on 16 vCPUs (AMD EPYC).", "rev-vdW-DF2 single point on a slab, with a search for lower electronic states, 3 runs (64 to 73 atoms): 19 to 269 s each on 16 vCPUs (AMD EPYC).", "r²SCAN+rVV10 single point on a slab, with a search for lower electronic states, 2 runs (64 to 73 atoms): 123 to 153 s each on 16 vCPUs (AMD EPYC).", "optB88-vdW single point on a slab, with a search for lower electronic states, 2 runs (64 to 73 atoms): 37 to 46 s each on 16 vCPUs (AMD EPYC).", "RPBE single point on a slab, with a search for lower electronic states, 2 runs (64 to 73 atoms): 32 to 59 s each on 16 vCPUs (AMD EPYC).", "rev-vdW-DF2 force constants of an adsorbate by finite differences in the DFT code, 2 runs (73 atoms): 390 to 480 s each on 16 vCPUs (AMD EPYC)."]}